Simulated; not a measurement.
{"formula": "Ba2CaCu2ZnO6", "space_group": "P4/mmm", "property": "electric field gradients and quadrupole couplings", "method": {"name": "r²SCAN+U (U = 3 eV on Cu)", "program": "dft", "known_error": "In our tests on 74 crystals, none a known magnet or with a U, 83 quadrupole couplings lay typically 10% from the measured ones, but small ones can be far off, and in four salts with nearly degenerate d orbitals Fe's Mössbauer splittings were mostly 1.6 to 3 times too large."}, "notes": ["The gradients are for atoms at rest. Vzz is the tensor's principal value of largest size. A coupling is the size of eQVzz/h, for the isotope's tabulated quadrupole moment Q (Stone, IAEA, INDC(NDS)-0833, 2021). A site's number counts its element's sites in the structure's order.", "The gradients are those of the magnetic state, whose order, uneven filling of the orbitals or slight distortion can give a site a gradient or an asymmetry that the structure's symmetry forbids. Where it makes a site's atoms differ, the largest is given. An NQR line leaves out the hyperfine field of that order, which would split it.", "The remaining notes are on the crystal's structure and ground state.", "In our tests on ten oxides and oxychlorides of divalent Cu, the gap in r²SCAN with a U missed measured ones by 0.4 eV on average, and was from 1.0 too narrow to 0.4 too wide.", "r²SCAN+U can choose the wrong magnetic order, or give one to a crystal that really has none."], "caution": "The crystal's structure or ground state is in some doubt; see the notes after the results.", "structure": {"cell": {"a": 3.872, "c": 12.418}, "sites": [["Ba", "2g", 0, 0, 0.2784], ["Ca", "1a", 0, 0, 0], ["Cu", "2h", 0.5, 0.5, 0.1212], ["Zn", "1d", 0.5, 0.5, 0.5], ["O", "2h", 0.5, 0.5, 0.3595], ["O", "4i", 0, 0.5, 0.1252]], "relaxed_in": "r²SCAN+U (U = 3 eV on Cu)", "starting_structure": "a calculated one from the Alexandria database"}, "values": {"sites": {"Ba": {"Vzz_1e21_V_per_m2": 3.71, "asymmetry": 0.0, "isotope": "137Ba", "quadrupole_coupling_size_MHz": 21.2, "highest_NQR_line_MHz": 10.6}, "Ca": {"Vzz_1e21_V_per_m2": -1.13, "asymmetry": 0.0, "isotope": "43Ca", "quadrupole_coupling_size_MHz": 1.11, "highest_NQR_line_MHz": 0.238}, "Cu": {"Vzz_1e21_V_per_m2": -3.86, "asymmetry": 0.0, "Vzz_axis": "along c", "isotope": "63Cu", "quadrupole_coupling_size_MHz": 20.6, "highest_NQR_line_MHz": 10.3}, "Zn": {"Vzz_1e21_V_per_m2": -21.3, "asymmetry": 0.0, "isotope": "67Zn", "quadrupole_coupling_size_MHz": 62.8, "highest_NQR_line_MHz": 18.8}, "O1": {"Vzz_1e21_V_per_m2": 7.92, "asymmetry": 0.0, "isotope": "17O", "quadrupole_coupling_size_MHz": 4.9, "highest_NQR_line_MHz": 1.47}, "O2": {"Vzz_1e21_V_per_m2": 11.2, "asymmetry": 0.42, "isotope": "17O", "quadrupole_coupling_size_MHz": 6.92, "highest_NQR_line_MHz": 2.01}}}, "ground_state": {"method": "r²SCAN+U", "program": "dft", "energy_above_hull_meV_per_atom": 59, "magnetic_order": "antiferromagnetic"}, "notes_on_the_results": {"notes": ["By Löwdin's projections, Cu's d orbitals hold 9.34 electrons, and dxy + dx²−y² − (dxz + dyz)/2 − dz² is −0.51, with z along the axis of Vzz. These counts move charge from anions to cations, so they compare only between sites with like neighbours, and to about 0.03 electron. A positive imbalance makes Vzz more positive, but uneven p orbitals, which aren't counted, often outweigh it.", "The remaining notes are on the crystal's structure and ground state.", "The electrons with a U may settle in several states, and this is the lowest that a search found in this cell."]}, "run_times": {"this_property": ["r²SCAN+U single point with electric field gradients (24 atoms, 100 k-points, spin-polarised): 18 s on 16 vCPUs (AMD EPYC).", "r²SCAN+U single point (24 atoms, 100 k-points, spin-polarised): 21 s on 16 vCPUs (AMD EPYC).", "Together these used 10 vCPU-minutes."]}}